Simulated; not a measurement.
{"formula": "ZrNBr", "space_group": "Pmmn", "property": "phonon spectrum", "method": {"name": "harmonic phonons by finite displacements in r²SCAN+rVV10", "program": "The DFT code for the forces and phonopy 4.13 for the interpolation, with our own scripts for the force constants and sums", "known_error": "In our tests of r²SCAN on insulators without moments, the highest optical frequency at Γ, without any longitudinal shift, was typically 1.3% from the measured one (91 crystals) and the entropy at 298 K 1.2% (62), with nine in ten within about 6 and 4%, but one soft polar mode was 30% too low."}, "notes": ["The force constants are from frozen waves at 15 distinct wavevectors, on a superlattice that is at least 14 Å across.", "The LO–TO splitting is from Born charges and ε∞ found by perturbation theory with r²SCAN.", "The optical frequencies at Γ are without the shift of the longitudinal modes.", "The sums over the modes are given whether or not the crystal survives to each temperature, and leave out anharmonicity and thermal expansion.", "An instability between the calculated wavevectors could be missed, as could a weak one to a uniform strain.", "The Debye temperature is that of a Debye spectrum with the same mean frequency, and can lie far from the usual one, which rests on the sound waves.", "The dispersion's lines are in the reciprocal axes of the conventional cell, and run from Γ up to the wave that doubles the primitive cell. A point with * is interpolated, which is least sure for the lowest branches, and can make a real mode imaginary. At ζ = 0 the longitudinal modes have their shift for that direction.", "Wavevectors q are in the reciprocal axes of the conventional cell.", "The remaining notes are on the crystal's structure and ground state.", "A real form can lie above another if it is made at high pressure or temperature. DFT can also misrank two forms, as r²SCAN puts rutile above anatase, and hcp Co above bcc.", "The gap in r²SCAN+rVV10 is typically 20 to 30% too narrow, by our tests."], "structure": {"origin_choice": 2, "cell": {"a": 3.611, "b": 4.103, "c": 8.701}, "sites": [["Zr", "2a", 0.25, 0.25, 0.1017], ["N", "2b", 0.25, 0.75, 0.032], ["Br", "2b", 0.25, 0.75, 0.6586]], "relaxed_in": "r²SCAN+rVV10", "starting_structure": "a measured one from the Crystallography Open Database"}, "values": {"has_imaginary_modes": false, "highest_frequency_cm-1": 774, "optical_frequencies_at_gamma_cm-1": [54, 57, 95, 113, 146, 177, 198, 219, 305, 382, 430, 434, 592, 611, 656], "highest_longitudinal_frequency_at_gamma_cm-1": 708, "frequencies_at_zone_boundary_cm-1": {"q = (0, 0, 1/2)": [21, 23, 33, 42, 63, 88, 117, 138, 177, 198, 232, 305, 382, 430, 434, 611, 627, 656], "q = (1/2, 0, 0)": [36, 36, 119, 119, 160, 160, 166, 166, 179, 179, 277, 277, 462, 462, 555, 555, 632, 632], "q = (1/2, 0, 1/2)": [36, 36, 118, 118, 158, 158, 166, 166, 181, 181, 277, 277, 462, 462, 555, 555, 633, 633], "q = (0, 1/2, 1/2)": [57, 57, 85, 85, 98, 98, 156, 156, 208, 208, 299, 299, 447, 447, 525, 525, 756, 756], "q = (1/2, 1/2, 1/2)": [58, 58, 137, 137, 152, 152, 178, 178, 211, 211, 334, 334, 389, 389, 459, 459, 774, 774], "q = (1/2, 1/2, 0)": [58, 58, 137, 137, 152, 152, 176, 176, 211, 211, 335, 335, 389, 389, 459, 459, 774, 774], "q = (0, 1/2, 0)": [63, 63, 85, 85, 95, 95, 156, 156, 207, 207, 299, 299, 448, 448, 525, 525, 755, 755]}, "dispersion_cm-1": {"(ζ, 0, 0)": {"ζ = 0": [0, 0, 0, 54, 57, 95, 141, 146, 177, 198, 219, 305, 430, 434, 592, 611, 616, 656], "ζ = 1/8*": [22, 34, 52, 70, 74, 110, 127, 169, 189, 195, 220, 291, 434, 439, 571, 620, 623, 650], "ζ = 1/4*": [37, 47, 60, 114, 121, 123, 136, 188, 189, 196, 244, 264, 436, 467, 534, 628, 629, 629], "ζ = 3/8*": [35, 41, 97, 122, 145, 151, 153, 179, 179, 196, 262, 271, 443, 495, 508, 597, 629, 633], "ζ = 1/2": [36, 36, 119, 119, 160, 160, 166, 166, 179, 179, 277, 277, 462, 462, 555, 555, 632, 632]}, "(0, ζ, 0)": {"ζ = 0": [0, 0, 0, 54, 59, 95, 113, 146, 177, 198, 219, 305, 382, 434, 592, 611, 656, 708], "ζ = 1/8*": [16, 39, 40, 57, 86, 94, 116, 150, 177, 203, 227, 303, 400, 432, 558, 605, 687, 718], "ζ = 1/4": [40, 52, 64, 65, 92, 112, 126, 174, 174, 206, 254, 301, 428, 441, 512, 586, 725, 735], "ζ = 3/8*": [59, 60, 76, 78, 89, 108, 141, 167, 199, 208, 282, 303, 432, 475, 486, 558, 748, 749], "ζ = 1/2": [63, 63, 85, 85, 95, 95, 156, 156, 207, 207, 299, 299, 448, 448, 525, 525, 755, 755]}, "(0, 0, ζ)": {"ζ = 0": [0, 0, 0, 54, 57, 95, 113, 146, 177, 198, 230, 305, 382, 430, 434, 611, 627, 656], "ζ = 1/8*": [7, 8, 12, 52, 59, 94, 114, 145, 177, 198, 230, 305, 382, 430, 434, 611, 627, 656], "ζ = 1/4*": [14, 15, 23, 48, 61, 91, 115, 142, 177, 198, 231, 305, 382, 430, 434, 611, 627, 656], "ζ = 3/8*": [19, 21, 30, 44, 62, 89, 116, 139, 177, 198, 232, 305, 382, 430, 434, 611, 627, 656], "ζ = 1/2": [21, 23, 33, 42, 63, 88, 117, 138, 177, 198, 232, 305, 382, 430, 434, 611, 627, 656]}}, "density_of_states": {"bin_width_cm-1": 40, "percent_of_modes": [3, 12, 8, 15, 10, 8, 3, 6, 1, 3, 5, 5, 4, 3, 2, 2, 2, 2, 4, 2]}, "mean_frequency_cm-1": 287, "mean_frequency_by_element_cm-1": {"Zr": 213, "N": 538, "Br": 110}, "debye_temperature_of_the_mean_frequency_K": 551, "widest_gap_cm-1": 29, "branch_groups": [{"branches": 12, "range_cm-1": [0, 335], "kinetic_energy_percent": {"Br": 50, "Zr": 48}}, {"branches": 6, "range_cm-1": [364, 774], "kinetic_energy_percent": {"N": 95}}], "zero_point_energy_meV_per_atom": 53.4, "vibrational_free_energy_meV_per_atom": {"50 K": 53, "100 K": 49, "200 K": 34, "298 K": 10, "600 K": -102, "1000 K": -307}, "vibrational_entropy_J_per_K_mol_atoms": {"50 K": 3.7, "100 K": 9.6, "200 K": 19.7, "298 K": 27.3, "600 K": 42.9, "1000 K": 55.1}, "isochoric_heat_capacity_J_per_K_mol_atoms": {"50 K": 5.9, "100 K": 11.5, "200 K": 17.5, "298 K": 20.5, "600 K": 23.6, "1000 K": 24.4}, "isochoric_specific_heat_at_298_K_J_per_g_K": 0.332, "mean_on_site_force_constant_N_per_m": {"Zr": 301, "N": 258, "Br": 73}, "rms_displacement_along_one_axis_at_298_K_Å": {"Zr": 0.078, "N": 0.084, "Br": 0.137}, "rms_displacement_along_one_axis_at_0_K_Å": {"Zr": 0.034, "N": 0.052, "Br": 0.051}, "rms_displacement_by_axis_at_298_K_Å": {"Zr": {"a": 0.064, "b": 0.065, "c": 0.098}, "N": {"a": 0.068, "b": 0.065, "c": 0.111}, "Br": {"a": 0.095, "b": 0.192, "c": 0.103}}}, "ground_state": {"method": "r²SCAN+rVV10", "program": "dft", "energy_above_hull_meV_per_atom": 43, "magnetic_order": "none"}, "notes_on_the_results": {"notes": ["The zone's boundary is listed only where a wave doubles the cell. The softest mode there has 63% of its kinetic energy on Zr and 27% on Br, and moves the atoms mostly along b.", "The remaining notes are on the crystal's structure and ground state.", "The crystal lies 43 meV per atom above another structure of this formula, one from the Materials Project in space group R-3m."]}, "run_times": {"this_property": ["r²SCAN+rVV10 single point, 7 runs (6 atoms, 192 k-points): 11 to 28 s each on 4 vCPUs (Intel Xeon), summing to 2.3 min.", "r²SCAN+rVV10 single point, 53 runs: from 6 s (12 atoms, 96 k-points) to 25 s (24 atoms, 48 k-points) on 16 vCPUs (Intel Xeon), summing to 14 min.", "r²SCAN DFPT permittivity and Born charges with their ground state (6 atoms, 120 k-points, further k-points of its own for the field's response): 30 s on 4 vCPUs (Intel Xeon).", "phonopy, phonon spectrum and thermal properties from given force constants (6 atoms): 2 s on 4 vCPUs (AMD EPYC).", "phonopy, phonon density of states from given force constants (6 atoms): 1 s on 4 vCPUs (AMD EPYC).", "phonopy, phonon dispersion from given force constants (6 atoms): 2 s on 4 vCPUs (AMD EPYC).", "Together these used 3.8 vCPU-hours."]}}